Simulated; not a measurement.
{"formula": "LaRh2Bi", "space_group": "Pnma", "property": "optical response and colour of a metal", "method": {"name": "r²SCAN", "program": "dft", "known_error": "In our tests on 21 metals, its reflectance near 633 nm missed the measured one by 4 percentage points in the median, but by 19 to 28 in copper, TiN and AuAl₂, and in an earlier test by 38 in VN."}, "notes": ["The spectrum is that of independent particles, without local fields or spin–orbit coupling. The free electrons' damping isn't calculated, but taken as 0.1 eV. The transitions between bands are smeared by 0.1 eV, and their lifetimes, which would smooth peaks and dips, are left out.", "A reflectance is a flat surface's at normal incidence, and the colour is that of its mirror reflection in daylight. They and ε are means over polarisations. The film is free-standing and has that mean ε, and the sunlight is AM1.5G. The sphere is far smaller than the wavelength, and a value for a range is a mean over photon energy.", "r²SCAN misplaces the f levels of La, so the transitions from or to them are unreliable.", "The lowest plasmon is taken as the first energy at which ε₁ rises through zero with an ε₂ under 2, or under 5 if that zero is sharp. The strongest peak of energy loss can lie far higher. Over 8 eV ε₁ often grazes zero, so the plasmon can be many eV wide, and another zero could have counted. Its energy hasn't been tested against measurement."], "values": {"unscreened_plasma_energy_of_free_electrons_eV": 2.96, "least_unscreened_plasma_energy_over_polarisations_eV": 2.52, "polarisation_of_plasmon_and_onset": "along b", "lowest_plasmon_eV": 11.13, "interband_onset_eV": null, "reflectance_percent": {"450 nm": 43, "550 nm": 47, "633 nm": 55, "650 nm": 56}, "permittivity_at_633_nm": {"ε1": -3.8, "ε2": 15}, "interband_ε2": {"0.5 eV": 87, "0.75 eV": 56, "1 eV": 41, "1.25 eV": 33, "1.5 eV": 25, "2 eV": 14, "3 eV": 13, "5 eV": 9.8}, "plasmonic_quality_−ε1/ε2_at_633_nm": 0.26, "colour_CIELAB": {"L*": 75, "a*": 6, "b*": 5, "C*": 8}, "sunlight_absorbed_by_an_opaque_piece_percent": 41, "daylight_through_a_10_nm_film_percent": 34, "width_of_hyperbolic_range_eV": 0.0, "absorption_of_a_small_sphere_in_water_um2_per_um3": {"400 to 700 nm": 18, "700 to 1350 nm": 5.0}, "mean_interband_ε2_from_800_to_2500_nm": 45}, "structure": {"cell": {"a": 7.101, "b": 4.653, "c": 10.477}, "sites": [["La", "4c", 0.2106, 0.25, 0.1527], ["Rh", "4c", 0.0453, 0.25, 0.9108], ["Rh", "4c", 0.2277, 0.25, 0.4456], ["Bi", "4c", 0.4433, 0.25, 0.8633]], "relaxed_in": "r²SCAN", "starting_structure": "a calculated one from the Alexandria database"}, "ground_state": {"method": "r²SCAN", "program": "dft", "energy_above_hull_meV_per_atom": 98, "magnetic_order": "none"}, "notes_on_the_results": {"notes": ["The free electrons' plasma energy is 2.96 eV (2.8 along a, 3.5 along b and 2.5 along c). The plasmon is given for light polarised along b, where the crystal conducts best. That polarisation's ε₁ first rises through zero at 2.41 eV, but with an ε₂ of 9.7 that is too damped to count as a plasmon. The lowest zero that is sharp, or has little loss, is the plasmon at 11.13 eV.", "For light polarised along b, the ε₂ of the transitions between bands is already over 1 at 0.3 eV, the lowest energy that is looked at, so no onset is given. A clear window, in which it stays under 1 just above the plasmon, is looked for only where the plasmon lies under 5 eV.", "At 633 nm, depending on the polarisation, it reflects 51% along a, 59% along b and 55% along c, a contrast of 8 points.", "The absorption of a small sphere of it in water has no strong, clear peak between 0.5 and 5 eV, but rises to 53 μm² per μm³ by 5 eV. The sphere's plasmon needs ε₁ near −3.5 and a small ε₂.", "From 3.66 eV to 4.89 eV, ε₁ is negative for one polarisation and positive for another, and that is the widest of several such stretches. But to count as hyperbolic it has to be larger in size than ε₂ in both, and no such range is 0.05 eV wide. Within that stretch it comes nearest at 4.23 eV, where ε is −1.3 + 11i along a, 1.4 + 11i along b and 0.52 + 13i along c."]}, "run_times": {"this_property": ["r²SCAN single point with independent-particle optics (16 atoms, 168 k-points, 84-point k-mesh for the optics, 308 bands, k·p interpolation between the k-points): 6.9 min on 4 vCPUs (Intel Xeon)."]}}